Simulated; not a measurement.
{"series": "Responses to fields and strains: AlN with 2 B on cation sites, in a cell of 48 formula units, as a film", "what_changes": "the strain", "about": "These values are gathered from the members' own records, and the series may have further members that aren't given here. A pair of members is compared in the methods that have both. The methods disagree on it if two put it in opposite orders, each by more than any stated margin, and it's otherwise too close to tell if one is within that margin. Signs are counted likewise. A percentage is null where the mean size is within the margin. Agreement between methods doesn't show that they're right.", "quantities": [{"quantity": "the wurtzite phase's static permittivity along c", "methods_and_checks": ["DFT, for one domain at 0 K, from structures that the learned potential PET-MAD proposed. Each functional has its own relaxations. Against measurements, the static permittivity of stress-free cells in r²SCAN+rVV10 had errors of −35 to +15% (9 values) in AlN and its alloys."], "members": [{"member": "-3%", "r²SCAN+rVV10": 8.89, "r²SCAN": 8.93, "PBEsol": 9.43, "LDA": 9.17}, {"member": "-2%", "r²SCAN+rVV10": 9.02, "r²SCAN": 9.06, "PBEsol": 9.58, "LDA": 9.32}, {"member": "-1%", "r²SCAN+rVV10": 9.17, "r²SCAN": 9.2, "PBEsol": 9.75, "LDA": 9.49}, {"member": "0%", "r²SCAN+rVV10": 9.32, "r²SCAN": 9.35, "PBEsol": 9.94, "LDA": 9.67}, {"member": "1%", "r²SCAN+rVV10": 9.49, "r²SCAN": 9.51, "PBEsol": 10.16, "LDA": 9.88}, {"member": "2%", "r²SCAN+rVV10": 9.68, "r²SCAN": 9.69, "PBEsol": 10.4, "LDA": 10.11}, {"member": "3%", "r²SCAN+rVV10": 9.9, "r²SCAN": 9.9, "PBEsol": 10.68, "LDA": 10.39}], "agreement": {"margin": 0.05, "all methods": {"on_each_member's_sign": {"agree": 7, "disagree": 0}, "on_each_pair's_order": {"agree": 21, "disagree": 0}}, "r²SCAN against r²SCAN+rVV10": {"on_each_member's_sign": {"agree": 7, "disagree": 0}, "on_each_pair's_order": {"agree": 21, "disagree": 0}, "mean_difference": 0.0243, "mean_absolute_difference_as_percent_of_the_mean_size": 0.3, "mean_absolute_difference_in_changes_between_members_as_percent_of_their_mean_size": 4.1}, "PBEsol against r²SCAN+rVV10": {"on_each_member's_sign": {"agree": 7, "disagree": 0}, "on_each_pair's_order": {"agree": 21, "disagree": 0}, "mean_difference": 0.639, "mean_absolute_difference_as_percent_of_the_mean_size": 6.8, "mean_absolute_difference_in_changes_between_members_as_percent_of_their_mean_size": 24.2}, "LDA against r²SCAN+rVV10": {"on_each_member's_sign": {"agree": 7, "disagree": 0}, "on_each_pair's_order": {"agree": 21, "disagree": 0}, "mean_difference": 0.366, "mean_absolute_difference_as_percent_of_the_mean_size": 3.9, "mean_absolute_difference_in_changes_between_members_as_percent_of_their_mean_size": 20.6}}}, {"quantity": "the wurtzite phase's e33, in C/m²", "methods_and_checks": ["DFT, for one domain at 0 K, from structures that the learned potential PET-MAD proposed. Each functional has its own relaxations. Against measurements, the constants e of stress-free cells in r²SCAN+rVV10 had errors of −13 to +24% (14 values) in AlN and its alloys."], "members": [{"member": "-3%", "r²SCAN+rVV10": 0.93, "r²SCAN": 0.88, "PBEsol": 1.01, "LDA": 1.08}, {"member": "-2%", "r²SCAN+rVV10": 1.1, "r²SCAN": 1.05, "PBEsol": 1.18, "LDA": 1.25}, {"member": "-1%", "r²SCAN+rVV10": 1.28, "r²SCAN": 1.23, "PBEsol": 1.36, "LDA": 1.43}, {"member": "0%", "r²SCAN+rVV10": 1.47, "r²SCAN": 1.42, "PBEsol": 1.56, "LDA": 1.62}, {"member": "1%", "r²SCAN+rVV10": 1.67, "r²SCAN": 1.63, "PBEsol": 1.77, "LDA": 1.83}, {"member": "2%", "r²SCAN+rVV10": 1.89, "r²SCAN": 1.84, "PBEsol": 2.0, "LDA": 2.07}, {"member": "3%", "r²SCAN+rVV10": 2.13, "r²SCAN": 2.07, "PBEsol": 2.26, "LDA": 2.33}], "agreement": {"margin": 0.015, "all methods": {"on_each_member's_sign": {"agree": 7, "disagree": 0}, "on_each_pair's_order": {"agree": 21, "disagree": 0}}, "r²SCAN against r²SCAN+rVV10": {"on_each_member's_sign": {"agree": 7, "disagree": 0}, "on_each_pair's_order": {"agree": 21, "disagree": 0}, "mean_difference": -0.05, "mean_absolute_difference_as_percent_of_the_mean_size": 3.3, "mean_absolute_difference_in_changes_between_members_as_percent_of_their_mean_size": 1.1}, "PBEsol against r²SCAN+rVV10": {"on_each_member's_sign": {"agree": 7, "disagree": 0}, "on_each_pair's_order": {"agree": 21, "disagree": 0}, "mean_difference": 0.0957, "mean_absolute_difference_as_percent_of_the_mean_size": 6.4, "mean_absolute_difference_in_changes_between_members_as_percent_of_their_mean_size": 4.1}, "LDA against r²SCAN+rVV10": {"on_each_member's_sign": {"agree": 7, "disagree": 0}, "on_each_pair's_order": {"agree": 21, "disagree": 0}, "mean_difference": 0.163, "mean_absolute_difference_as_percent_of_the_mean_size": 10.9, "mean_absolute_difference_in_changes_between_members_as_percent_of_their_mean_size": 3.9}}}, {"quantity": "the wurtzite phase's d33 with its plane clamped, in pm/V", "methods_and_checks": ["DFT, for one domain at 0 K, from structures that the learned potential PET-MAD proposed. Each functional has its own relaxations. Against measurements, the constants d of stress-free cells in r²SCAN+rVV10 had errors of −22 to +28% (9 values) in AlN and its alloys."], "members": [{"member": "-3%", "r²SCAN+rVV10": 1.93, "r²SCAN": 1.85, "PBEsol": 2.26, "LDA": 2.29}, {"member": "-2%", "r²SCAN+rVV10": 2.44, "r²SCAN": 2.35, "PBEsol": 2.82, "LDA": 2.83}, {"member": "-1%", "r²SCAN+rVV10": 3.03, "r²SCAN": 2.92, "PBEsol": 3.49, "LDA": 3.48}, {"member": "0%", "r²SCAN+rVV10": 3.74, "r²SCAN": 3.63, "PBEsol": 4.3, "LDA": 4.27}, {"member": "1%", "r²SCAN+rVV10": 4.61, "r²SCAN": 4.48, "PBEsol": 5.3, "LDA": 5.26}, {"member": "2%", "r²SCAN+rVV10": 5.69, "r²SCAN": 5.51, "PBEsol": 6.59, "LDA": 6.52}, {"member": "3%", "r²SCAN+rVV10": 7.09, "r²SCAN": 6.86, "PBEsol": 8.29, "LDA": 8.2}], "agreement": {"margin": 0.05, "all methods": {"on_each_member's_sign": {"agree": 7, "disagree": 0}, "on_each_pair's_order": {"agree": 21, "disagree": 0}}, "r²SCAN against r²SCAN+rVV10": {"on_each_member's_sign": {"agree": 7, "disagree": 0}, "on_each_pair's_order": {"agree": 21, "disagree": 0}, "mean_difference": -0.133, "mean_absolute_difference_as_percent_of_the_mean_size": 3.3, "mean_absolute_difference_in_changes_between_members_as_percent_of_their_mean_size": 2.8}, "PBEsol against r²SCAN+rVV10": {"on_each_member's_sign": {"agree": 7, "disagree": 0}, "on_each_pair's_order": {"agree": 21, "disagree": 0}, "mean_difference": 0.646, "mean_absolute_difference_as_percent_of_the_mean_size": 15.8, "mean_absolute_difference_in_changes_between_members_as_percent_of_their_mean_size": 16.5}, "LDA against r²SCAN+rVV10": {"on_each_member's_sign": {"agree": 7, "disagree": 0}, "on_each_pair's_order": {"agree": 21, "disagree": 0}, "mean_difference": 0.617, "mean_absolute_difference_as_percent_of_the_mean_size": 15.1, "mean_absolute_difference_in_changes_between_members_as_percent_of_their_mean_size": 14.1}}}, {"quantity": "the wurtzite phase's thickness coupling kt², in %", "methods_and_checks": ["DFT, for one domain at 0 K, from structures that the learned potential PET-MAD proposed. Each functional has its own relaxations. Against measurements, the coupling of stress-free cells in r²SCAN+rVV10 had errors of −4 to +94% (7 values) in AlN and its alloys."], "members": [{"member": "-3%", "r²SCAN+rVV10": 2.2, "r²SCAN": 2.0, "PBEsol": 2.7, "LDA": 3.0}, {"member": "-2%", "r²SCAN+rVV10": 3.2, "r²SCAN": 3.0, "PBEsol": 3.8, "LDA": 4.1}, {"member": "-1%", "r²SCAN+rVV10": 4.6, "r²SCAN": 4.2, "PBEsol": 5.2, "LDA": 5.6}, {"member": "0%", "r²SCAN+rVV10": 6.2, "r²SCAN": 5.9, "PBEsol": 7.1, "LDA": 7.5}, {"member": "1%", "r²SCAN+rVV10": 8.4, "r²SCAN": 8.0, "PBEsol": 9.4, "LDA": 9.9}, {"member": "2%", "r²SCAN+rVV10": 11.1, "r²SCAN": 10.6, "PBEsol": 12.5, "LDA": 13.1}, {"member": "3%", "r²SCAN+rVV10": 14.7, "r²SCAN": 14.0, "PBEsol": 16.5, "LDA": 17.2}], "agreement": {"margin": 0.15, "all methods": {"on_each_member's_sign": {"agree": 7, "disagree": 0}, "on_each_pair's_order": {"agree": 21, "disagree": 0}}, "r²SCAN against r²SCAN+rVV10": {"on_each_member's_sign": {"agree": 7, "disagree": 0}, "on_each_pair's_order": {"agree": 21, "disagree": 0}, "mean_difference": -0.386, "mean_absolute_difference_as_percent_of_the_mean_size": 5.4, "mean_absolute_difference_in_changes_between_members_as_percent_of_their_mean_size": 3.9}, "PBEsol against r²SCAN+rVV10": {"on_each_member's_sign": {"agree": 7, "disagree": 0}, "on_each_pair's_order": {"agree": 21, "disagree": 0}, "mean_difference": 0.971, "mean_absolute_difference_as_percent_of_the_mean_size": 13.5, "mean_absolute_difference_in_changes_between_members_as_percent_of_their_mean_size": 10.3}, "LDA against r²SCAN+rVV10": {"on_each_member's_sign": {"agree": 7, "disagree": 0}, "on_each_pair's_order": {"agree": 21, "disagree": 0}, "mean_difference": 1.43, "mean_absolute_difference_as_percent_of_the_mean_size": 19.8, "mean_absolute_difference_in_changes_between_members_as_percent_of_their_mean_size": 13.7}}}, {"quantity": "the wurtzite phase's C33, in GPa", "methods_and_checks": ["DFT, for one domain at 0 K, from structures that the learned potential PET-MAD proposed. Each functional has its own relaxations. Against measurements, the stiffness of stress-free cells in r²SCAN+rVV10 had errors of −16 to +14% (19 values) in AlN and its alloys."], "members": [{"member": "-3%", "r²SCAN+rVV10": 480.0, "r²SCAN": 477.0, "PBEsol": 448.0, "LDA": 470.0}, {"member": "-2%", "r²SCAN+rVV10": 450.0, "r²SCAN": 448.0, "PBEsol": 419.0, "LDA": 440.0}, {"member": "-1%", "r²SCAN+rVV10": 421.0, "r²SCAN": 420.0, "PBEsol": 391.0, "LDA": 410.0}, {"member": "0%", "r²SCAN+rVV10": 392.0, "r²SCAN": 392.0, "PBEsol": 362.0, "LDA": 379.0}, {"member": "1%", "r²SCAN+rVV10": 363.0, "r²SCAN": 363.0, "PBEsol": 334.0, "LDA": 349.0}, {"member": "2%", "r²SCAN+rVV10": 333.0, "r²SCAN": 333.0, "PBEsol": 304.0, "LDA": 317.0}, {"member": "3%", "r²SCAN+rVV10": 301.0, "r²SCAN": 303.0, "PBEsol": 272.0, "LDA": 284.0}], "agreement": {"margin": 1.5, "all methods": {"on_each_member's_sign": {"agree": 7, "disagree": 0}, "on_each_pair's_order": {"agree": 21, "disagree": 0}}, "r²SCAN against r²SCAN+rVV10": {"on_each_member's_sign": {"agree": 7, "disagree": 0}, "on_each_pair's_order": {"agree": 21, "disagree": 0}, "mean_difference": -0.571, "mean_absolute_difference_as_percent_of_the_mean_size": 0.3, "mean_absolute_difference_in_changes_between_members_as_percent_of_their_mean_size": 2.4}, "PBEsol against r²SCAN+rVV10": {"on_each_member's_sign": {"agree": 7, "disagree": 0}, "on_each_pair's_order": {"agree": 21, "disagree": 0}, "mean_difference": -30.0, "mean_absolute_difference_as_percent_of_the_mean_size": 7.7, "mean_absolute_difference_in_changes_between_members_as_percent_of_their_mean_size": 1.7}, "LDA against r²SCAN+rVV10": {"on_each_member's_sign": {"agree": 7, "disagree": 0}, "on_each_pair's_order": {"agree": 21, "disagree": 0}, "mean_difference": -13.0, "mean_absolute_difference_as_percent_of_the_mean_size": 3.3, "mean_absolute_difference_in_changes_between_members_as_percent_of_their_mean_size": 4.3}}}]}